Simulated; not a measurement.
{"formula": "Cu2MgMn3O8", "space_group": "P4_332", "property": "electronic permittivity and Born charges", "method": {"name": "HSE06 perturbation theory, with the ions held, on the structure from r²SCAN+U (U = 1.7 eV on Mn), in its magnetic order", "program": "dft", "known_error": "In our tests of HSE06 on 15 magnetic insulators, beside four in which it gave no value or didn't finish, the electronic permittivity was typically 6% from the measured one, and no crystal's mean error was much over 10%, except in two compounds of Eu, whose values were 20 and 51% too high."}, "notes": ["The indices and the reflectance, at normal incidence, hold well below the gap and above the vibrations, and the polarisability is by Clausius and Mossotti's relation.", "Tensors have x along a and y in the plane of a and b, and a Born tensor is that of the atom at its site's listed position, with a row for each direction of the field. An element's sites are numbered in the structure's order.", "The structure's stability wasn't tested in HSE06.", "The remaining notes are on the crystal's structure and ground state.", "r²SCAN binds monovalent Cu in oxides too weakly against divalent Cu and the metal, by about 0.1 eV for each Cu atom in our test against measurement. So it makes Cu₂O unstable against CuO and Cu, though the real one is stable.", "r²SCAN+U can choose the wrong magnetic order, or give one to a crystal that really has none."], "caution": "Some of these results are doubtful; see the notes after them.", "values": {"electronic_permittivity": 11.0, "refractive_index": 3.32, "principal_refractive_indices": [3.317, 3.317, 3.317], "birefringence": 0.0, "reflectance_below_the_gap": 0.288, "electronic_polarisability_Å3_per_formula_unit": 26.2, "electronic_permittivity_tensor": [[11.0, 0, 0], [0, 11.0, 0], [0, 0, 11.0]], "born_charges_e": [{"site": "Cu", "mean": 0.67, "tensor": [[0.67, 0.02, -0.13], [-0.13, 0.67, 0.02], [0.02, -0.13, 0.67]]}, {"site": "Mg", "mean": 1.95, "tensor": [[1.95, 0.72, 0.72], [0.72, 1.95, 0.72], [0.72, 0.72, 1.95]]}, {"site": "Mn", "mean": 3.95, "tensor": [[4.0, 1.0, 1.0], [1.23, 3.93, 2.12], [1.23, 2.12, 3.93]]}, {"site": "O1", "mean": -2.28, "tensor": [[-2.28, 0.77, 0.57], [0.57, -2.28, 0.77], [0.77, 0.57, -2.28]]}, {"site": "O2", "mean": -1.76, "tensor": [[-2.01, -0.39, 0.97], [-0.1, -0.92, -0.03], [1.15, -0.26, -2.37]]}]}, "structure": {"cell": {"a": 8.292}, "sites": [["Cu", "8c", 0.5041, 0.5041, 0.5041], ["Mg", "4a", 0.125, 0.125, 0.125], ["Mn", "12d", 0.125, 0.6218, 0.6282], ["O", "8c", 0.3647, 0.3647, 0.3647], ["O", "24e", 0.1027, 0.877, 0.1083]], "relaxed_in": "r²SCAN+U (U = 1.7 eV on Mn)", "starting_structure": "a calculated one from the Materials Project"}, "ground_state": {"method": "r²SCAN+U", "program": "dft", "energy_above_hull_meV_per_atom": 4, "magnetic_order": "ferrimagnetic"}, "notes_on_the_results": {"notes": ["Where the gap without exact exchange is narrow or closed, as it is here, HSE06's electronic permittivity can be far off.", "The remaining notes are on the crystal's structure and ground state.", "The crystal has moments on Cu, which has no U, and in our tests on such compounds so narrow a gap in r²SCAN+U was typically a seventh of HSE06's."]}, "run_times": {"this_property": ["HSE06 single point (56 atoms, 3×3×3 k-mesh, spin-polarised): 35 min on 16 vCPUs (Intel Xeon).", "HSE06 DFPT permittivity and Born charges with their ground state (56 atoms, 3×3×3 k-mesh, further k-points of its own for the field's response, spin-polarised): 49 min on 32 vCPUs (Intel Xeon).", "Together these used 35 vCPU-hours."]}}